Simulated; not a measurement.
{"formula": "Cs2NiTe2", "space_group": "Immm", "property": "spin–orbit splittings at the band edges", "method": {"name": "r²SCAN with spin–orbit coupling", "program": "dft", "known_error": "In our tests on 11 semiconductors with no atom heavier than tellurium, r²SCAN's split-off energies were typically 5% under the measured ones (in Carrier and Wei, arXiv:cond-mat/0403409), while its gaps are usually too narrow, and its spin splittings have had only one test against measurement (Sakano et al., arXiv:1205.3005)."}, "notes": ["The bands, and so the gap, were made self-consistent with spin–orbit coupling, with no atom moved.", "The crystal has an inversion, which with time reversal keeps every level twofold, so no band's spins are split.", "Coordinates of k are in the reciprocal axes of the conventional cell.", "The remaining notes are on the crystal's structure and ground state.", "Without spin–orbit coupling, a narrow gap in r²SCAN+rVV10 of a compound of Sb, Te, Hg or Tl can be too wide as well as too narrow."], "structure": {"cell": {"a": 3.883, "b": 8.309, "c": 11.204}, "sites": [["Cs", "4i", 0, 0, 0.3053], ["Ni", "2b", 0, 0.5, 0.5], ["Te", "4g", 0, 0.1983, 0]], "relaxed_in": "r²SCAN+rVV10", "starting_structure": "a calculated one from the Alexandria database"}, "values": {"r²SCAN_gap_without_the_coupling_eV": 0.76, "r²SCAN_gap_with_the_coupling_eV": 0.75, "valence_top_at": "Γ", "conduction_bottom_at": "near k = (0.27, 0.55, 0.01)", "valence_spin_splitting_meV": 0, "valence_spin_splitting_coefficient_α_eV_Å": 0, "conduction_spin_splitting_meV": 0, "conduction_spin_splitting_coefficient_α_eV_Å": 0}, "ground_state": {"method": "r²SCAN+rVV10", "program": "dft", "energy_above_hull_meV_per_atom": 59, "magnetic_order": "none"}, "notes_on_the_results": {"notes": ["Without the coupling, neither edge is a threefold level that lies clear of the other bands, so no split-off energy is given."]}, "run_times": {"this_property": ["r²SCAN single point, 2 runs (5 atoms): 10 s (48 k-points) and 13 s (288 k-points) on 4 vCPUs (Intel Xeon).", "r²SCAN single point with band energies, 3 runs (5 atoms, 135 k-points): from 9 s (bands at 26 k-points) to 18 s (bands at 149 k-points) on 4 vCPUs (Intel Xeon), summing to 38 s.", "r²SCAN+SOC single point with band energies (5 atoms, 96 k-points, with a search for the band edges over many further k-points): 29 s on 16 vCPUs (Intel Xeon).", "Together these used 12 vCPU-minutes."]}}